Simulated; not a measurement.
{"formula": "Tl3NpF8", "space_group": "Pm-3m", "property": "relaxed structure and formation energy", "method": {"name": "r²SCAN", "program": "dft", "known_error": "On compounds of Pa to Cm in our tests, with or without rVV10, it missed over 50 measured formation enthalpies by 0.07 to 0.08 eV per atom and 147 volumes by 2.2% on average."}, "notes": ["A learned potential took the relaxation's first steps, and DFT finished it. No distortion of lower symmetry was looked for, except any that an order of spins or orbitals brings, so the crystal may be unstable against one.", "The values with spin–orbit coupling rest on a further run, with no atom moved and the spins started along c. All the others leave it out. With Pa to Cm we haven't tested the coupling's effect on the formation energy against measurement, and it can differ much between functionals and between programs.", "The hull is built from a list of measured and predicted phases of these elements, in the same method. Most of those were relaxed by a learned potential and then loosely by DFT, which in a few left the potential's cell as it was.", "In our tests the cohesive energies of Th to Cm missed by up to 1 eV per atom.", "Without spin–orbit coupling, which lowers free atoms of Tl, Pb, Bi and Po, the cohesive energy is too high.", "The formation energy is relative to hcp Tl, α-Np and F₂ molecules.", "Our list of phases has no other structure of this formula, so none was compared.", "A partly filled 5f shell has several states in r²SCAN, and a calculation can end in one that is up to 0.1 eV per atom above the lowest, with another gap and another ranking of the magnetic orders.", "The moments on neptunium are the spins alone, without the orbital moment, which opposes the spin and is usually as large or larger. The real moments on neptunium, and their order, may be quite different, or they may vanish.", "Neptunium has no stable isotope, so this crystal is radioactive.", "Its gap is called direct or indirect in the zone of the magnetic cell, which is twice as large as the crystal's primitive cell and folds its bands. r²SCAN puts the filled 5f levels of neptunium too high and the empty ones too low, so the real gap may be much wider than r²SCAN's, as it was by 1.5 to 2 eV in our tests of three dioxides.", "r²SCAN can choose the wrong magnetic order, or give one to a crystal that really has none."], "caution": "Some of these results are doubtful; see the notes after them.", "values": {"formation_energy_eV_per_atom": -2.798, "energy_above_hull_meV_per_atom": 45, "cohesive_energy_eV_per_atom": 4.27, "band_gap_eV": 0.62, "gap_is_direct": false, "least_direct_gap_eV": 0.68, "density_g_per_cm3": 7.35, "volume_Å3_per_atom": 18.87, "magnetic_order": "antiferromagnetic", "kind_of_order_is_decided_in_this_method": false, "net_moment_μB_per_formula_unit": 0.0, "formation_energy_with_spin_orbit_eV_per_atom": -2.761, "band_gap_with_spin_orbit_eV": 0.58, "dimensions_of_bonding": 3, "is_polar": false, "nearest_neighbours_Å": {"Np–F": 2.2, "Tl–F": 2.82}, "neighbours": {"Tl": "8 F at 2.82 Å [distorted TlF₈ cube]", "Np": "8 F at 2.20 Å [NpF₈ cube]", "F": "1 Np at 2.20 Å and 3 Tl at 2.82 Å"}, "lowest_mixture_of_other_formulas": [{"formula": "Tl2NpF6", "space_group": "Cmcm", "share_of_atoms": 0.375, "formation_energy_eV_per_atom": -3.109, "structure_is_from": "the Materials Project"}, {"formula": "Tl3F5", "space_group": "Pnma", "share_of_atoms": 0.333, "formation_energy_eV_per_atom": -2.007, "structure_is_from": "Alexandria"}, {"formula": "TlNpF5", "space_group": "P2_1/c", "share_of_atoms": 0.292, "formation_energy_eV_per_atom": -3.457, "structure_is_by_analogy": true}], "energy_above_that_mixture_meV_per_atom": 45}, "structure": {"cell": {"a": 6.095}, "sites": [["Tl", "3c", 0, 0.5, 0.5], ["Np", "1a", 0, 0, 0], ["F", "8g", 0.2081, 0.2081, 0.2081]], "relaxed_in": "r²SCAN", "before_relaxation": {"source": "a calculated one from the Alexandria database", "space_group": "Pm-3m", "cell": {"a": 6.182}, "sites": [["Tl", "3c", 0, 0.5, 0.5], ["Np", "1a", 0, 0, 0], ["F", "8g", 0.207, 0.207, 0.207]]}}, "notes_on_the_results": {"notes": ["The lowest orders that were compared lie within 1 meV per magnetic atom of each other, so in this method the crystal would order only below about 10 K, if at all, unless other pairs of spins couple more strongly.", "Through its 8 F, Tl shares edges with 8 Tl and 4 Np. Through its 8 F, Np shares edges with 12 Tl.", "The magnetic order is undecided, since the lowest states are too close to rank with confidence.", "A distortion to a lower symmetry strains the crystal by up to 0.8%, which is averaged out in the structure that is given.", "Spin–orbit coupling changes the gap by at most a third, and on average narrows the direct gaps by under a third of the least one, so the bands are taken not to be inverted by it."]}, "run_times": {"relaxation_and_ground_state": ["The learned potential PET-OMat, first guess at the structure, which DFT may not use (12 atoms): 12 s on 4 vCPUs (AMD EPYC).", "r²SCAN single point, 15 runs: from 10 s (12 atoms, 128 k-points, light settings) to 70 s (12 atoms, 180 k-points, spin-polarised) on 4 vCPUs (Intel Xeon), summing to 8.3 min.", "r²SCAN single point, 18 runs (spin-polarised): from 12 s (12 atoms, 54 k-points) to 2.6 min (24 atoms, 64 k-points, light settings) on 16 vCPUs, summing to 10 min.", "r²SCAN relaxation, 5 runs (spin-polarised): from 11 s (12 atoms, 500 k-points, 2 steps) to 90 s (24 atoms, 54 k-points, 8 steps) on 16 vCPUs, summing to 5.0 min.", "r²SCAN single point with band energies, 4 runs (24 atoms, spin-polarised): from 19 s (3×3×3 k-mesh, bands at 9 k-points) to 50 s (5×5×5 k-mesh, bands at 60 k-points) on 16 vCPUs (Intel Xeon), summing to 2.6 min.", "r²SCAN+SOC single point with band energies, 2 runs (24 atoms, 3×3×3 k-mesh): 2.5 min (bands at 9 k-points) and 21 min (with a search for the band edges over many further k-points) on 16 vCPUs (Intel Xeon).", "Together these used 12 vCPU-hours."]}}